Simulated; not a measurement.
{"property": "core-level binding energies and their shifts (XPS)", "surface": "bare Cu₂O(111)", "species": "AlMe2Cl (chlorodimethylaluminium), after a reaction on the surface. It is split into CH3AlCl (bonded to the surface's Cu and O) and CH3O (with O from the slab, with no bond to the surface). Within the adsorbate 1 Al–C bond opened. Within the slab 4 Cu–O bonds opened and 1 Cu–O bond formed.", "structure_from": "r²SCAN+rVV10 in our DFT code relaxed it, after a search with a learned potential. That search was for the whole adsorbate and met this product on the way, so other products may lie lower, and the barrier to it wasn't calculated. In that functional it lies at -3.92 eV from the clean slab and the free adsorbate.", "series": ["Core levels of the products of the adsorption of the methylaluminium chlorides on bare Cu₂O(111), changing the number of Cl", "Core levels of the products of the adsorption of compounds of Al on bare Cu₂O(111), changing the ligands", "Core levels of the products of the adsorption of AlMe2Cl on bare oxides, changing the oxide"], "slab": "The slab was cut from the bulk crystal, with 4 trilayers, of which the lowest 2 are held. Its back is bare and relaxed. Here its cell has 32 O, 64 Cu, Al, 2 C, 6 H and Cl in all, on 1.24 nm², which makes 0.81 of the added species per nm². This is the stoichiometric face, whose singly bonded Cu have sunk sideways, 1.6 Å from their sites, and move easily. A face without them may be more stable, and wasn't tried. The clean face is metastable, as a rearranged form of a slab of 96 atoms lies about 0.1 eV lower in r²SCAN+rVV10.", "definition": "A binding energy is the energy that takes one electron out of that atom's core shell, with the other electrons relaxed and the nuclei held, as in the main line of an X-ray photoelectron spectrum (XPS). It counts from the clean face's vacuum level, with the substrate's own lines held where they are on the clean face, as spectra are aligned in practice. A measured spectrum counts from the sample's Fermi level, and so lies several eV lower, so it's the distances between the lines here, the substrate's included, that compare with one. A shift is this line less the other, so that a positive one is a higher binding energy. Its initial-state part is the change in the depth of the shell's Kohn–Sham level without a hole, and its final-state part is the rest, which is negative where the hole is better screened. Satellites, multiplets and vibrations are left out.", "method": "Plane-wave PAW DFT in VASP 6.6.1, in r²SCAN, HSE06 and PBEsol, all on that one structure, with a cutoff of 450 eV, real-space projectors, Gaussian smearing of 0.05 eV, the Γ point, and the Coulomb kernel cut off across the vacuum. The PAW files are O, Cu, Al_GW, C, H and Cl_GW. Each energy is the difference of two self-consistent total energies, with and without the hole (ΔSCF). The hole is spherical and has no spin, and the rest of the core is frozen. The runs have no spin. The electron leaves the slab. Our own classical correction turns the thin slab, with a hole in every cell, into a thick solid with one hole. It treats the hole as a charge in a layered dielectric (after Komsa and Pasquarello, Phys. Rev. Lett. 110, 095505, 2013), whose permittivity is the slab's own answer to a field in r²SCAN. With a hole the bands' fillings are held, with few or no empty bands, so VASP's warnings of too few bands and of their order are expected. The energy is minimised until a step gains under 3 meV, or for at most 16 steps (twice, if those still gain over 30), in PBEsol from the ground state's orbitals, and then in each other functional from the last one's. That aims at the state which grows out of the ground state, though where the hole pulls an empty level down, electrons can drift into it. Charges are Bader's, from critic2, and count the hole's own. They're only a rough guide to a shift, since a hole makes its atom's basin swell, and the border between two atoms of one element moves easily. So a species' gain of Bader electrons overstates what the hole draws from the slab, most of all where its atom is bonded to the surface. A bond here is a distance within about 0.4 Å of the sum of two covalent radii. For H that is 0.3 Å, so a line's fragment may be named without an H that bridges to the surface.", "scale": "The calculation gives only differences, so each functional is made to match one measured line of each element, which no shift depends on: Al 2p3/2 at 72.7 eV from the Fermi level in aluminium (as given by Preobrajenski et al., 2021), with HSE06 made to match r²SCAN on AlCl3 gas instead; Cl 2p3/2 at 207.39 eV in HCl gas (as given by Beach, 1985); C 1s at 290.84 eV in CH4 gas (as given by Wang and Chong, 2025); O 1s at 539.9 eV in H2O gas (as given by Ozaki et al., 2016); Cu 2p3/2 at 932.7 eV from the Fermi level in copper (as given by the X-Ray Data Booklet), with HSE06 made to match r²SCAN on Cu(hfac)(vtms) gas instead. ", "known_errors": "Our lab check was on OH, water and small molecules on oxides, half of them on TiO₂. r²SCAN missed 14 measured shifts between two lines of one element in one sample by 0.30 eV on average, or 11% of their mean size (HSE06 by 0.31 eV and PBEsol by 0.29 eV), and by 1.1 at most, and had the right sign in 14 of the 14 of 0.2 eV or more. It missed 4 distances between lines of unlike elements by 0.34 eV on average, or 0.16% (HSE06 by 0.26 eV and PBEsol by 0.53 eV), and by 0.5 at most. That met our own marks. It had no case like this one, with such a species on this sort of substrate, so these values' errors may be larger. A transition metal's own line in a compound is less sure: r²SCAN missed 6 measured shifts of Ti, Cr, Fe and Co between gases by 0.45 eV on average, or 18% (HSE06 by 0.30 eV). The scale of Al and Cu is set in a metallic crystal, and carries over to other materials less well. On such scales r²SCAN's binding energies of gases were off from measurements by -0.1 to +0.1 eV for Sn, -1.2 to -0.3 eV for Ti, -1.1 to -0.3 eV for Cr, +0.3 to +0.4 eV for Fe and +0.2 to +0.9 eV for Co (at most 0.3%), and no other element was tested. A distance between such a line and another element's has that error too, and shifts between like compounds should be surer. On the molecules by which we chose the PAW files, r²SCAN's shifts differed on average from those of all-electron PySCF, whose whole core relaxes, by 0.15 eV for Al (6%; 6 molecules; 0.09 eV in the final-state part alone), 0.09 eV for Cl (3%; 7 molecules; 0.03 eV in the final-state part alone), 0.05 eV for C (1%; 10 molecules; 0.03 eV in the final-state part alone), 0.03 eV for O (2%; 8 molecules; 0.05 eV in the final-state part alone) and 0.09 eV for Cu (16%; 3 molecules; 0.10 eV in the final-state part alone). In tests on a few insulators and semiconductors, a line moved by 0.03 eV on average and 0.16 at most with the holes twice as far apart, at the same coverage (21 holes, in PBEsol); by 0.03 eV on average and 0.10 at most with a thicker slab (9 holes, in PBEsol); by 0.01 eV on average and 0.08 at most with a finer k-mesh (15 holes, in PBEsol); by 0.03 eV on average and 0.13 at most with a cutoff of 600 eV and exact projectors (9 holes, in r²SCAN). Between our thin slabs of one compound, the distance of the substrate's own lines from each other varies by up to about 0.4 eV (0.7 in SrTiO₃). No shift of a surface species from a free molecule was checked against measurements, and such a one also has the error of the face's vacuum level. The lines are for this coverage, and include the field of the species in the other cells. In three PBEsol tests outside metals, a quarter of the coverage moved a line by 0.14 to 0.37 eV, or 14 to 27% of the species' change to the vacuum level. A line also depends on its structure: bonds 0.02 Å shorter moved one molecule's Hf 4f by 0.22 eV.", "not_calculated": "The lines of 1 further sort of atom in or beside the species.", "substrate": {"about": "Its own lines are of a hole on one atom near the clean slab's middle, which is only 4 Å under its outermost atoms, moved by their initial-state shifts to the mean of that element's atoms there.", "binding_energy_eV": {"Cu 2p3/2": {"r²SCAN": 937.39, "HSE06": 937.46, "PBEsol": 937.4}, "O 1s": {"r²SCAN": 535.73, "HSE06": 535.67, "PBEsol": 536.01}}, "standard_deviation_of_those_atoms'_levels_in_r²SCAN_eV": {"Cu": 0.1, "O": 0.0}, "electronic_permittivity_in_the_slab's_middle_in_r²SCAN": 11.2, "change_of_the_vacuum_level_from_the_clean_face's_in_r²SCAN_eV": -0.54}, "lines": [{"line": "Al 2p3/2", "atom": "Al1", "which_is": "Al in CH3AlCl, bonded to C and Cl, and to 2 O of the surface", "atoms_like_it_with_itself": 1, "bond_lengths_ang": {"C": [1.93], "Cl": [2.3], "surface O": [1.77, 1.79]}, "height_over_the_clean_face's_outermost_heavy_atom_ang": 1.3, "binding_energy_eV": {"r²SCAN": 79.39, "HSE06": 79.41, "PBEsol": 79.24}, "shifts": [{"from": "free AlMe2Cl's Al bonded to 2 C and Cl", "eV": {"r²SCAN": -1.06, "HSE06": -1.02, "PBEsol": -1.13}, "initial-state_part_in_r²SCAN_eV": 0.65, "final-state_part_in_r²SCAN_eV": -1.71}], "in_r²SCAN": {"bader_charge_without_and_with_the_hole_e": [2.38, 2.6], "species'_gain_of_bader_electrons_with_the_hole": 0.31, "correction_for_the_hole's_images_already_included_eV": 2.58}}, {"line": "Cl 2p3/2", "atom": "Cl2", "which_is": "Cl in CH3AlCl, bonded to Al, and to Cu of the surface", "atoms_like_it_with_itself": 1, "bond_lengths_ang": {"Al": [2.3], "surface Cu": [2.2]}, "height_over_the_clean_face's_outermost_heavy_atom_ang": 1.5, "binding_energy_eV": {"r²SCAN": 204.84, "HSE06": 204.92, "PBEsol": 204.83}, "shifts": [{"from": "free AlMe2Cl's Cl bonded to Al", "eV": {"r²SCAN": -0.51, "HSE06": -0.41, "PBEsol": -0.54}, "initial-state_part_in_r²SCAN_eV": 1.65, "final-state_part_in_r²SCAN_eV": -2.16}], "in_r²SCAN": {"bader_charge_without_and_with_the_hole_e": [-0.7, -0.03], "species'_gain_of_bader_electrons_with_the_hole": 0.26, "correction_for_the_hole's_images_already_included_eV": 2.51}}, {"line": "C 1s", "atom": "C3", "which_is": "C in CH3, bonded to 3 H, and to O of the surface", "atoms_like_it_with_itself": 1, "bond_lengths_ang": {"H": [1.09, 1.09, 1.09], "surface O": [1.44]}, "height_over_the_clean_face's_outermost_heavy_atom_ang": 2.2, "doubt": "Its energy was slow to settle, probably as electrons drifted into a level that the hole pulls down. So every functional's value may include some or all of that transfer, and a measured line may be split, or lie higher. ", "binding_energy_eV": {"r²SCAN": 291.68, "HSE06": 291.79, "PBEsol": 291.6}, "shifts": [{"from": "free AlMe2Cl's C bonded to 3 H and Al", "eV": {"r²SCAN": 1.78, "HSE06": 1.84, "PBEsol": 1.6}, "initial-state_part_in_r²SCAN_eV": 2.89, "final-state_part_in_r²SCAN_eV": -1.11}], "in_r²SCAN": {"bader_charge_without_and_with_the_hole_e": [0.45, -0.61], "species'_gain_of_bader_electrons_with_the_hole": 0.62, "correction_for_the_hole's_images_already_included_eV": 2.72}}, {"line": "C 1s", "atom": "C4", "which_is": "C in CH3AlCl, bonded to 3 H and Al", "atoms_like_it_with_itself": 1, "bond_lengths_ang": {"H": [1.09, 1.09, 1.09], "Al": [1.93]}, "height_over_the_clean_face's_outermost_heavy_atom_ang": 2.7, "binding_energy_eV": {"r²SCAN": 289.04, "HSE06": 289.14, "PBEsol": 289.12}, "shifts": [{"from": "free AlMe2Cl's C bonded to 3 H and Al", "eV": {"r²SCAN": -0.87, "HSE06": -0.8, "PBEsol": -0.88}, "initial-state_part_in_r²SCAN_eV": 0.39, "final-state_part_in_r²SCAN_eV": -1.26}], "in_r²SCAN": {"bader_charge_without_and_with_the_hole_e": [-0.72, -1.38], "species'_gain_of_bader_electrons_with_the_hole": 0.14, "correction_for_the_hole's_images_already_included_eV": 2.9}}, {"line": "O 1s", "atom": "O5", "which_is": "surface O bonded to Cu, and to C and Al of the species", "atoms_like_it_with_itself": 1, "bond_lengths_ang": {"Cu": [1.9], "species C": [1.44], "species Al": [1.79]}, "height_over_the_clean_face's_outermost_heavy_atom_ang": 1.1, "binding_energy_eV": {"r²SCAN": 537.52, "HSE06": 537.56, "PBEsol": 537.61}, "shifts": [{"from": "the substrate's own line", "eV": {"r²SCAN": 1.78, "HSE06": 1.88, "PBEsol": 1.61}, "initial-state_part_in_r²SCAN_eV": 0.28, "final-state_part_in_r²SCAN_eV": 1.5}], "in_r²SCAN": {"bader_charge_without_and_with_the_hole_e": [-1.32, -0.79], "correction_for_the_hole's_images_already_included_eV": 2.55}}, {"line": "Cu 2p3/2", "atom": "Cu6", "which_is": "surface Cu bonded to O, and to Cl of the species", "atoms_like_it_with_itself": 1, "bond_lengths_ang": {"O": [1.86], "species Cl": [2.2]}, "height_over_the_clean_face's_outermost_heavy_atom_ang": -0.5, "binding_energy_eV": {"r²SCAN": 937.9, "HSE06": 938.07, "PBEsol": 937.87}, "shifts": [{"from": "the substrate's own line", "eV": {"r²SCAN": 0.51, "HSE06": 0.6, "PBEsol": 0.47}, "initial-state_part_in_r²SCAN_eV": 0.11, "final-state_part_in_r²SCAN_eV": 0.4}], "in_r²SCAN": {"bader_charge_without_and_with_the_hole_e": [0.54, 1.08], "correction_for_the_hole's_images_already_included_eV": 2.22}}, {"line": "O 1s", "atom": "O7", "which_is": "surface O bonded to 3 Cu, and to Al of the species", "atoms_like_it_with_itself": 1, "bond_lengths_ang": {"Cu": [1.87, 1.87, 2.07], "species Al": [1.77]}, "height_over_the_clean_face's_outermost_heavy_atom_ang": -0.4, "binding_energy_eV": {"r²SCAN": 536.27, "HSE06": 536.28, "PBEsol": 536.46}, "shifts": [{"from": "the substrate's own line", "eV": {"r²SCAN": 0.54, "HSE06": 0.61, "PBEsol": 0.45}, "initial-state_part_in_r²SCAN_eV": 0.01, "final-state_part_in_r²SCAN_eV": 0.53}], "in_r²SCAN": {"bader_charge_without_and_with_the_hole_e": [-1.34, -0.86], "correction_for_the_hole's_images_already_included_eV": 2.29}}, {"line": "Cu 2p3/2", "atom": "Cu8", "which_is": "surface Cu bonded to O", "atoms_like_it_with_itself": 4, "bond_lengths_ang": {"O": [1.9]}, "height_over_the_clean_face's_outermost_heavy_atom_ang": -2.8, "binding_energy_eV": {"r²SCAN": 937.56, "HSE06": 937.68, "PBEsol": 937.54}, "shifts": [{"from": "the substrate's own line", "eV": {"r²SCAN": 0.17, "HSE06": 0.21, "PBEsol": 0.15}, "initial-state_part_in_r²SCAN_eV": 0.15, "final-state_part_in_r²SCAN_eV": 0.02}], "in_r²SCAN": {"bader_charge_without_and_with_the_hole_e": [0.28, 0.81], "range_of_the_like_atoms'_initial-state_shifts_from_this_one_eV": [-0.15, 0.09], "correction_for_the_hole's_images_already_included_eV": 2.11}}], "agreement_of_the_functionals": {"shifts_whose_sign_they_agree_on": 8, "shifts_whose_sign_they_disagree_on": 0, "their_mean_span": "0.15 eV, or 17% of the shifts' mean size"}, "clean_face's_top_atoms'_binding_energies_in_r²SCAN_eV": ["O bonded to 3 Cu, 0.0 Å deep: 535.11", "Cu bonded to 2 O, 0.7 Å deep: 937.66", "O bonded to 4 Cu, 1.1 Å deep: 536.13", "Cu bonded to O, 1.2 Å deep: 937.54", "O bonded to 4 Cu, 2.5 Å deep: 535.58"], "structure": {"about": "In Å, with z along the outward normal. The atoms with lines are numbered, and the rest of the species and the slab's nearest atoms follow.", "cell_ang": [[11.965, 0.0, 0.0], [-5.982, 10.362, 0.0], [0.0, 0.0, 23.0]], "atoms": ["Al1 0.00 0.00 0.00", "Cl2 -1.99 1.12 0.22", "C3 2.10 1.74 0.93", "C4 0.11 -1.30 1.43", "O5 1.44 1.06 -0.15", "Cu6 -2.74 1.05 -1.84", "O7 -0.18 -0.46 -1.70", "Cu8 -0.33 3.22 -4.14", "H 1.53 1.60 1.85", "H 3.10 1.33 1.06", "H 2.16 2.80 0.70", "H -0.74 -1.98 1.41", "H 0.10 -0.83 2.42", "H 1.02 -1.89 1.36", "O -3.27 1.20 -3.62", "Cu 1.28 -1.49 -2.25", "Cu -1.65 -1.50 -2.19", "O -0.17 3.00 -6.02", "Cu 2.18 1.18 -1.90", "Cu -0.29 1.39 -2.61", "Cu 0.98 3.44 -2.16", "Cu -1.67 3.36 -2.15", "O 2.40 4.32 -1.32", "Cu -0.44 5.29 -2.55", "Cu -1.79 0.42 -4.43", "Cu -1.78 5.62 -4.60", "Cu 1.24 5.60 -4.51", "Cu -0.24 4.76 -6.60", "Cu -3.22 2.91 -4.37", "Cu 2.69 2.95 -4.39", "Cu -1.68 2.12 -6.65", "Cu -0.24 -2.15 -4.45", "Cu 3.94 3.58 -1.87", "Cu 1.24 0.42 -4.46", "Cu 1.31 2.11 -6.70", "Cu -4.67 -1.53 -2.11", "O -3.16 4.27 -1.51", "Cu -4.77 0.40 -4.35"]}, "run_times": ["the ground state of a slab in VASP, in PBEsol and then r²SCAN and then HSE06, with its answer to a field (106 atoms): 2,912 s on 16 vCPUs (AMD EPYC).", "a core hole of a slab in VASP, in PBEsol and then r²SCAN and then HSE06, 8 runs (106 atoms): 1,540 to 2,825 s each on 16 vCPUs (AMD EPYC, Intel Xeon)."]}